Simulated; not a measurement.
{"formula": "Pr6RuBr10", "space_group": "P-1", "property": "Mössbauer parameters", "of": {"nucleus": "99Ru"}, "method": {"name": "r²SCAN+rVV10", "program": "our DFT code", "known_error": "In our tests its isomer shifts missed 11 measured ones by 0.06 mm/s on average, of a range of 1.9."}, "notes": ["The parameters are for atoms at rest. Velocities are for the γ ray of 89.4 keV. The coupling is eQVzz, for the excited level's tabulated quadrupole moment Q of +231 mb (Stone, IAEA, INDC(NDS)-0833, 2021).", "The hyperfine field rests on the calculated magnetic order, leaves out its orbital and dipolar parts, which can be as large, and isn't given as a value. In our tests on two oxides, with parallel spins, it was 0.9 and 2.9 times the measured one.", "The isomer shift is against Ru metal, from the density at the nucleus by a straight line that is fitted to the measured shifts of 11 sites. Four of those are complex ions, which we calculated in salts of our own choice. We haven't compared this nucleus's calculated couplings with measured ones. Any hyperfine field from the 4f moments of Pr is left out.", "The gradients are those of the magnetic state, whose order, uneven filling of the orbitals or slight distortion can give a site a gradient or an asymmetry that the structure's symmetry forbids.", "The remaining notes are on the crystal's structure and ground state.", "Pr is calculated as trivalent, with its 4f electrons held in the core, so their moment and levels are left out. Its PAW file is pslibrary's, regenerated with an added f projector that was set by agreement with VASP.", "r²SCAN+rVV10 can choose the wrong magnetic order, or give one to a crystal that really has none."], "caution": "The crystal's structure or ground state is in some doubt; see the notes after the results.", "structure": {"cell": {"a": 7.627, "b": 9.436, "c": 9.352, "alpha": 110.23, "beta": 97.63, "gamma": 107.48}, "sites": [["Pr", "2i", 0.0188, 0.6935, 0.8986], ["Pr", "2i", 0.1234, 0.0423, 0.7508], ["Pr", "2i", 0.3873, 0.1553, 0.1992], ["Ru", "1a", 0, 0, 0], ["Br", "2i", 0.0976, 0.3706, 0.8267], ["Br", "2i", 0.1785, 0.7224, 0.6273], ["Br", "2i", 0.2715, 0.0783, 0.462], ["Br", "2i", 0.3831, 0.4813, 0.2856], ["Br", "2i", 0.4472, 0.8223, 0.082]], "relaxed_in": "r²SCAN+rVV10", "starting_structure": "a calculated one from the Materials Project"}, "values": {"sites": {"Ru": {"isomer_shift_mm_per_s": 0.49, "quadrupole_coupling_mm_per_s": -1.46, "Vzz_1e21_V_per_m2": -18.9, "asymmetry": 0.16, "Vzz_axis": "at 84° to its shortest bond (to Pr)", "contact_hyperfine_field_T": null}}}, "ground_state": {"method": "r²SCAN+rVV10", "program": "our DFT code", "energy_above_hull_meV_per_atom": 0, "magnetic_order_without_4f_moments": "antiferromagnetic"}, "notes_on_the_results": {"notes": ["At Ru the calculation gives a contact hyperfine field of size 9.1 T.", "By Löwdin's projections, Ru's d orbitals hold 7.39 electrons, and dxy + dx²−y² − (dxz + dyz)/2 − dz² is 0.00, with z along the axis of Vzz. These counts move charge from anions to cations, so they compare only between sites with like neighbours, and to about 0.03 electron. A positive imbalance makes Vzz more positive, but uneven p orbitals, which aren't counted, often outweigh it.", "The remaining notes are on the crystal's structure and ground state.", "In r²SCAN+rVV10, a gap as narrow as this crystal's is often half the real one, or less."]}, "run_times": {"this_property": ["Our DFT code, r²SCAN+rVV10 single point with electric field gradients (34 atoms, 48 k-points, spin-polarised): 2.6 min on 16 vCPUs (AMD EPYC).", "Our DFT code, r²SCAN+rVV10 single point (34 atoms, 48 k-points, spin-polarised): 3.2 min on 16 vCPUs (AMD EPYC).", "Together these used 92 vCPU-minutes."]}}